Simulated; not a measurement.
{"formula": "CoPd6Cu", "space_group": "P4/mmm", "property": "plasma frequency and Fermi velocity", "method": {"name": "r²SCAN", "program": "The DFT code and BoltzTraP2 26.3.1", "known_error": "In our tests on 28 metals, its plasma frequencies missed the measured ones by 13% in the median and were mostly too high, most of all in the magnets Fe and FeSn, at 1.7 and 2.6 times the measured."}, "notes": ["BoltzTraP2 interpolated the bands from 15356 irreducible k-points. The sums over the Fermi surface are at 300 K, without spin–orbit coupling. The plasma frequency is Drude's, unscreened. All electrons are taken to have one mean free path λ, which isn't calculated. Correlations that make electrons heavier are left out.", "These are the figures of the magnetic order that is given, and can change much with that order.", "The remaining notes are on the crystal's structure and ground state.", "r²SCAN puts the magnetic metals Cr, Fe and Co too low in energy beside many of their compounds, so one that has been made can seem unstable, most of all where that element is among its competing phases.", "r²SCAN can give a metal moments that are too large, or that the real one lacks, and can choose the wrong order."], "caution": "The crystal's structure or ground state is in some doubt; see the notes after the results.", "values": {"plasma_frequency_eV": 5.93, "rms_fermi_velocity_1e5_m_per_s": 4.17, "resistivity_times_mean_free_path_1e-16_ohm_m2": 7.67, "lowest_plasma_frequency_eV": 5.56, "highest_plasma_frequency_eV": 6.11, "resistivity_times_mean_free_path_along_best_axis_1e-16_ohm_m2": 7.13, "resistivity_times_mean_free_path_along_worst_axis_1e-16_ohm_m2": 9.04, "spin_polarisation_of_current_percent": 29}, "structure": {"cell": {"a": 3.831, "c": 7.741}, "sites": [["Co", "1a", 0, 0, 0], ["Pd", "1c", 0.5, 0.5, 0], ["Pd", "1d", 0.5, 0.5, 0.5], ["Pd", "4i", 0, 0.5, 0.2487], ["Cu", "1b", 0, 0, 0.5]], "relaxed_in": "r²SCAN", "starting_structure": "a calculated one from the Alexandria database"}, "ground_state": {"method": "r²SCAN", "program": "dft", "energy_above_hull_meV_per_atom": 24, "magnetic_order": "ferromagnetic", "kind_of_order_is_decided_in_this_method": false}, "notes_on_the_results": {"notes": ["The plasma frequency is 6.11 eV in the ab plane and 5.56 along c, with a root mean square of 5.93.", "The resistivity times λ is 7.13 × 10⁻¹⁶ Ω m² in the ab plane and 9.04 along c, with a harmonic mean of 7.67.", "The mean plasma frequency is 4.76 eV for the majority spin and 3.53 eV for the minority spin, which add in squares. In these sums the two spins have 0.31 and 0.79 states per eV and atom, with root-mean-square velocities of 6.34 and 2.93 × 10⁵ m/s. With one relaxation time, the current's spin polarisation is 29%, in favour of the majority spin.", "The remaining notes are on the crystal's structure and ground state.", "The magnetic order is undecided, since the lowest states are too close to rank with confidence."]}, "run_times": {"this_property": ["r²SCAN single point with band energies, 68 runs (8 atoms, 784 k-points, spin-polarised): from 14 s (bands at 413 k-points) to 50 s (bands at 320 k-points) on 16 vCPUs, summing to 26 min.", "BoltzTraP2, band interpolation and Boltzmann transport, 5 runs (8 atoms, 16 bands): from 23 s (75 irreducible k-points) to 91 s (2,888 irreducible k-points) on 4 vCPUs (Intel Xeon), summing to 3.6 min.", "BoltzTraP2, band interpolation and Boltzmann transport, 2 runs (8 atoms, 16 bands): 4.8 min (7,500 irreducible k-points) and 22 min (15,356 irreducible k-points) on 32 vCPUs (Intel Xeon).", "Together these used 22 vCPU-hours."]}}